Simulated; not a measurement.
{"property": "core-level binding energies and their shifts (XPS)", "surface": "bare Ru(0001)", "species": "TiCl4 (titanium tetrachloride), adsorbed whole. Its Ti is bonded to 1 Ru of the surface; 2 of its Cl are each bonded to 1 Ru of the surface; 2 of its Cl are each bonded to 2 Ru of the surface.", "structure_from": "r²SCAN+rVV10 in our DFT code relaxed it, after a search with a learned potential. It's the lowest structure found in which the adsorbate stays whole, and its reactions, which may lead lower, weren't searched for. In that functional it lies at -3.53 eV from the clean slab and the free adsorbate.", "series": ["Core levels after adsorption of compounds of Ti on bare Ru(0001), changing the ligands", "Core levels after adsorption of the compounds MCl4 on bare Ru(0001), changing the central atom M", "Core levels after adsorption of TiCl4 on the close-packed faces of bare metals, changing the metal", "Core levels after adsorption of TiCl4 on the metals, nitrides and oxides that meet in selective deposition, changing the surface", "Core levels after adsorption of TiCl4 on Ru(0001), changing how the surface is ended"], "slab": "The slab was cut from the bulk crystal, with 4 atomic layers. The lowest 2 are held at the bulk's places. Here its cell has 64 Ru, Ti and 4 Cl in all, on 1.01 nm², which makes 0.99 of the added species per nm².", "definition": "A binding energy is the energy that takes one electron out of that atom's core shell, with the other electrons relaxed and the nuclei held, as in the main line of an X-ray photoelectron spectrum (XPS). It counts from the Fermi level. For a shift from a gas, the clean face's work function is added. A shift is this line less the other, so that a positive one is a higher binding energy. Its initial-state part is the change in the depth of the shell's Kohn–Sham level without a hole, and its final-state part is the rest, which is negative where the hole is better screened. Satellites, multiplets and vibrations are left out.", "method": "Plane-wave PAW DFT in VASP 6.6.1, in r²SCAN, RPBE and PBEsol, all on that one structure, with a cutoff of 450 eV, real-space projectors, Gaussian smearing of 0.15 eV, a shifted 3×3 mesh, and the Coulomb kernel cut off across the vacuum. The PAW files are Ru, Ti_sv and Cl_GW. Each energy is the difference of two self-consistent total energies, with and without the hole (ΔSCF). The hole is spherical and has no spin, and the rest of the core is frozen. The runs have no spin. The electron goes to the Fermi level. Our own classical correction, for a charge and its mirror image with the calculated dipole, takes out the repulsion of the hole's periodic images. Charges are Bader's, from critic2, and count the hole's own. They're only a rough guide to a shift, since a hole makes its atom's basin swell, and the border between two atoms of one element moves easily. So a species' gain of Bader electrons overstates what the hole draws from the slab, most of all where its atom is bonded to the surface. A bond here is a distance within about 0.4 Å of the sum of two covalent radii.", "scale": "The calculation gives only differences, so each functional is made to match one measured line of each element, which no shift depends on: Ti 2p3/2 at 453.8 eV from the Fermi level in titanium (as given by the X-Ray Data Booklet); Cl 2p3/2 at 207.39 eV in HCl gas (as given by Beach, 1985); Ru 3d5/2 at 280 eV from the Fermi level in ruthenium (as given by the X-Ray Data Booklet).", "known_errors": "Our lab check was on faces of metals, clean and with atoms or small molecules. r²SCAN missed 19 measured shifts of the substrate's own top atoms by 0.07 eV on average, or 20% of their mean size (RPBE by 0.06 eV and PBEsol by 0.06 eV), and by 0.1 at most, and had the right sign in 15 of the 15 of 0.2 eV or more. It missed 34 binding energies by 0.20 eV on average, or 0.05% (RPBE by 0.26 eV and PBEsol by 0.27 eV), and by 0.7 at most. In a change of those from one species or surface to another it missed by 0.29 eV, or 23% of the changes' mean size. That met our own marks. It had no case like this one, with such a species on this sort of substrate, so these values' errors may be larger. A transition metal's own line in a compound is less sure: r²SCAN missed 6 measured shifts of Ti, Cr, Fe and Co between gases by 0.45 eV on average, or 18% (HSE06 by 0.30 eV). The scale of Ti is set in a metallic crystal, and carries over to other materials less well. On such scales r²SCAN's binding energies of gases were off from measurements by -0.1 to +0.1 eV for Sn, -1.2 to -0.3 eV for Ti, -1.1 to -0.3 eV for Cr, +0.3 to +0.4 eV for Fe and +0.2 to +0.9 eV for Co (at most 0.3%), and no other element was tested. A distance between such a line and another element's has that error too, and shifts between like compounds should be surer. On the molecules by which we chose the PAW files, r²SCAN's shifts differed on average from those of all-electron PySCF, whose whole core relaxes, by 0.09 eV for Ti (3%; 3 molecules; 0.10 eV in the final-state part alone), 0.09 eV for Cl (3%; 7 molecules; 0.03 eV in the final-state part alone) and 0.34 eV for Ru (5%; 3 molecules; 0.07 eV in the final-state part alone). In tests on Al, Cu or Ru, a line moved by 0.02 eV on average and 0.07 at most with the holes twice as far apart, at the same coverage (6 holes, in PBEsol); by 0.01 eV on average and 0.02 at most with a finer k-mesh (6 holes, in PBEsol); by 0.04 eV on average and 0.14 at most with a cutoff of 600 eV and exact projectors (6 holes, in r²SCAN). At the top of a tall species the holes' distance moved one by 0.11 eV. No thicker slab of a metal was tested. No shift of a surface species from a free molecule was checked against measurements, and such a one also has the error of the face's vacuum level. The lines are for this coverage, and include the field of the species in the other cells. In three PBEsol tests outside metals, a quarter of the coverage moved a line by 0.14 to 0.37 eV, or 14 to 27% of the species' change to the vacuum level. A line also depends on its structure: bonds 0.02 Å shorter moved one molecule's Hf 4f by 0.22 eV.", "substrate": {"about": "Its own lines are of a hole in a supercell of 96 atoms of the bulk crystal, at the slab's calculated lattice. The scales' crystals have lattices of their own, so even a pure metal's line can differ a little from the one that sets its scale.", "binding_energy_eV": {"Ru 3d5/2": {"r²SCAN": 279.99, "RPBE": 280.0, "PBEsol": 279.99}}, "clean_face's_work_function_eV": {"r²SCAN": 5.05, "RPBE": 4.87, "PBEsol": 5.17}, "work_function_with_the_species_in_r²SCAN_eV": 4.8}, "lines": [{"line": "Ti 2p3/2", "atom": "Ti1", "which_is": "Ti in TiCl4, bonded to 4 Cl, and to Ru of the surface", "atoms_like_it_with_itself": 1, "bond_lengths_ang": {"Cl": [2.4, 2.4, 2.47, 2.47], "surface Ru": [2.18]}, "height_over_the_clean_face's_outermost_heavy_atom_ang": 2.1, "doubt": "So cases with and without spin compare poorly.", "binding_energy_eV": {"RPBE": 454.54, "PBEsol": 454.51}, "shifts": [{"from": "free TiCl4's Ti bonded to 4 Cl", "eV": {"RPBE": -5.19, "PBEsol": -4.87}, "initial-state_part_in_r²SCAN_eV": -1.76, "final-state_part_in_r²SCAN_eV": -3.54}], "in_r²SCAN": {"bader_charge_without_and_with_the_hole_e": [1.61, 1.28], "species'_gain_of_bader_electrons_with_the_hole": 1.2, "correction_for_the_hole's_images_already_included_eV": 0.0}}, {"line": "Cl 2p3/2", "atom": "Cl2", "which_is": "Cl in TiCl4, bonded to Ti, and to 2 Ru of the surface", "atoms_like_it_with_itself": 2, "bond_lengths_ang": {"Ti": [2.47], "surface Ru": [2.57, 2.57]}, "height_over_the_clean_face's_outermost_heavy_atom_ang": 2.2, "binding_energy_eV": {"r²SCAN": 198.93, "RPBE": 198.96, "PBEsol": 199.0}, "shifts": [{"from": "free TiCl4's Cl bonded to Ti", "eV": {"r²SCAN": -2.05, "RPBE": -2.09, "PBEsol": -1.86}, "initial-state_part_in_r²SCAN_eV": 0.58, "final-state_part_in_r²SCAN_eV": -2.63}], "in_r²SCAN": {"bader_charge_without_and_with_the_hole_e": [-0.57, -0.06], "species'_gain_of_bader_electrons_with_the_hole": 0.61, "range_of_the_like_atoms'_initial-state_shifts_from_this_one_eV": [0.0, 0.11], "correction_for_the_hole's_images_already_included_eV": -0.01}}, {"line": "Cl 2p3/2", "atom": "Cl3", "which_is": "Cl in TiCl4, bonded to Ti, and to Ru of the surface", "atoms_like_it_with_itself": 2, "bond_lengths_ang": {"Ti": [2.4], "surface Ru": [2.51]}, "height_over_the_clean_face's_outermost_heavy_atom_ang": 2.5, "binding_energy_eV": {"r²SCAN": 198.49, "RPBE": 198.52, "PBEsol": 198.54}, "shifts": [{"from": "free TiCl4's Cl bonded to Ti", "eV": {"r²SCAN": -2.49, "RPBE": -2.53, "PBEsol": -2.31}, "initial-state_part_in_r²SCAN_eV": -0.1, "final-state_part_in_r²SCAN_eV": -2.39}], "in_r²SCAN": {"bader_charge_without_and_with_the_hole_e": [-0.59, -0.03], "species'_gain_of_bader_electrons_with_the_hole": 0.61, "correction_for_the_hole's_images_already_included_eV": -0.02}}, {"line": "Ru 3d5/2", "atom": "Ru4", "which_is": "surface Ru bonded to 9 Ru, and to Cl of the species", "atoms_like_it_with_itself": 6, "bond_lengths_ang": {"Ru": "2.57 to 2.73", "species Cl": [2.58]}, "height_over_the_clean_face's_outermost_heavy_atom_ang": 0.0, "binding_energy_eV": {"r²SCAN": 279.67, "RPBE": 279.69, "PBEsol": 279.72}, "shifts": [{"from": "the substrate's own line", "eV": {"r²SCAN": -0.33, "RPBE": -0.31, "PBEsol": -0.27}, "initial-state_part_in_r²SCAN_eV": -0.27, "final-state_part_in_r²SCAN_eV": -0.06}], "in_r²SCAN": {"bader_charge_without_and_with_the_hole_e": [0.07, -0.21], "range_of_the_like_atoms'_initial-state_shifts_from_this_one_eV": [-0.01, 0.09], "correction_for_the_hole's_images_already_included_eV": 0.0}}, {"line": "Ru 3d5/2", "atom": "Ru5", "which_is": "surface Ru bonded to 9 Ru, and to Ti of the species", "atoms_like_it_with_itself": 1, "bond_lengths_ang": {"Ru": "2.56 to 2.73", "species Ti": [2.18]}, "height_over_the_clean_face's_outermost_heavy_atom_ang": -0.1, "binding_energy_eV": {"r²SCAN": 279.52, "RPBE": 279.55, "PBEsol": 279.53}, "shifts": [{"from": "the substrate's own line", "eV": {"r²SCAN": -0.47, "RPBE": -0.45, "PBEsol": -0.46}, "initial-state_part_in_r²SCAN_eV": -0.71, "final-state_part_in_r²SCAN_eV": 0.24}], "in_r²SCAN": {"bader_charge_without_and_with_the_hole_e": [-0.3, -0.56], "correction_for_the_hole's_images_already_included_eV": 0.0}}], "agreement_of_the_functionals": {"shifts_whose_sign_they_agree_on": 5, "shifts_whose_sign_they_disagree_on": 0, "their_mean_span": "0.19 eV, or 9% of the shifts' mean size"}, "clean_face's_top_atoms'_binding_energies_in_r²SCAN_eV": ["Ru bonded to 9 Ru, 0.0 Å deep: 279.65", "Ru bonded to 12 Ru, 2.0 Å deep: 280.16"], "structure": {"about": "In Å, with z along the outward normal. The atoms with lines are numbered, and the rest of the species and the slab's nearest atoms follow.", "cell_ang": [[10.788, 0.0, 0.0], [-5.394, 9.343, 0.0], [0.0, 0.0, 19.0]], "atoms": ["Ti1 0.00 0.00 0.00", "Cl2 0.00 2.47 0.10", "Cl3 2.36 0.04 0.42", "Ru4 -1.34 -2.27 -2.11", "Ru5 0.01 0.11 -2.18", "Cl -2.36 0.04 0.42", "Cl 0.00 -2.47 0.08", "Ru -2.70 0.09 -2.06", "Ru 2.72 0.09 -2.06", "Ru -1.36 0.88 -4.21", "Ru 1.38 0.88 -4.21", "Ru -1.35 -3.80 -4.17", "Ru 1.34 2.47 -2.10", "Ru -1.32 2.47 -2.09", "Ru -2.68 -1.46 -4.15", "Ru 0.01 -1.47 -4.22", "Ru 1.35 -2.27 -2.11", "Ru -2.69 -4.57 -2.14", "Ru 0.01 -4.62 -2.13", "Ru -4.06 -2.25 -2.12", "Ru -5.39 -4.53 -2.13"]}, "run_times": ["the ground state of a slab in VASP, in PBEsol and then RPBE and then r²SCAN (69 atoms): 2,263 s on 16 vCPUs (AMD EPYC).", "a core hole of a slab in VASP, in PBEsol and then RPBE and then r²SCAN, 5 runs (69 atoms): 1,069 to 1,662 s each on 16 vCPUs (AMD EPYC)."]}